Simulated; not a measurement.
{"formula": "CaCo4Zn8", "space_group": "I4/mmm", "property": "relaxed structure and formation energy", "method": {"name": "r²SCAN", "program": "dft", "known_error": "On magnetic metals in our tests, it missed measured formation enthalpies by 0.08 eV per atom and volumes by 2% on average. Its competing phases and elements may have used any of our builds. Put on one zero, their energies agreed within 0.13 meV per atom in nine of ten, but about one magnetic run in fifty ended in another state."}, "notes": ["A learned potential took the relaxation's first steps, and DFT finished it. No distortion of lower symmetry was looked for, except any that an order of spins or orbitals brings, so the crystal may be unstable against one.", "The hull is built from a list of measured and predicted phases of these elements, in the same method. Most of those were relaxed by a learned potential and then loosely by DFT, which in a few left the potential's cell as it was.", "In our tests the cohesive energies of 22 transition metals missed by 0.4 eV per atom on average, and a compound carries its elements' errors in proportion.", "The states at the Fermi level are averaged over about 0.1 eV.", "A label such as Zn1 counts that element's sites, in the structure's order.", "Our list of phases has no other structure of this formula, so none was compared.", "r²SCAN puts the magnetic metals Cr, Fe and Co too low in energy beside many of their compounds, so one that has been made can seem unstable, most of all where that element is among its competing phases. In our tests, the formation energies of CoSb, Co₂P, Zr₂Co, HfCo₂, FeGe, FeSi and Cr₃Si lay about 0.1 to 0.2 eV per atom above measured ones, but those of Pt's alloys with Cr or Fe (CrPt₃, FePt, FePt₃ and Fe₃Pt) lay about as far below.", "r²SCAN can give a metal moments that are too large, or that the real one lacks, and can choose the wrong order."], "values": {"formation_energy_eV_per_atom": -0.126, "energy_above_hull_meV_per_atom": 29, "cohesive_energy_eV_per_atom": 2.65, "band_gap_eV": 0.0, "states_at_fermi_level_per_eV_per_atom": 0.3, "unenhanced_sommerfeld_coefficient_mJ_per_K2_per_mol_of_atoms": 0.7, "density_g_per_cm3": 7.23, "volume_Å3_per_atom": 14.11, "magnetic_order": "ferromagnetic", "kind_of_order_is_decided_in_this_method": true, "net_moment_μB_per_formula_unit": 5.5, "dimensions_of_bonding": 3, "is_polar": false, "nearest_neighbours_Å": {"Co–Co": 2.44, "Co–Zn": 2.49, "Ca–Zn": 2.92}, "neighbours": {"Ca": "12 Zn (4 at 2.92 and 8 at 3.15 Å) and 8 Co at 3.30 Å", "Co": "2 Co at 2.44 Å, 8 Zn (4 at 2.49 and 4 at 2.60 Å) and 2 Ca at 3.30 Å [icosahedron]", "Zn1": "4 Co at 2.60 Å, 9 Zn at 2.61 to 3.16 Å and 1 Ca at 2.92 Å", "Zn2": "4 Co at 2.49 Å, 6 Zn (2 at 2.61, 2 at 2.74 and 2 at 2.81 Å) and 2 Ca at 3.15 Å [distorted icosahedron]"}, "lowest_mixture_of_other_formulas": [{"formula": "Ca4Zn51", "space_group": "R-3", "share_of_atoms": 0.409, "formation_energy_eV_per_atom": -0.196, "structure_is_from": "the Materials Project"}, {"formula": "Co", "share_of_atoms": 0.308}, {"formula": "CaZn5", "space_group": "P6/mmm", "share_of_atoms": 0.283, "formation_energy_eV_per_atom": -0.263, "structure_is_from": "the Materials Project"}], "energy_above_that_mixture_meV_per_atom": 29}, "structure": {"cell": {"a": 8.668, "c": 4.882}, "sites": [["Ca", "2a", 0, 0, 0], ["Co", "8f", 0.25, 0.25, 0.25], ["Zn", "8i", 0.3367, 0, 0], ["Zn", "8j", 0.2704, 0.5, 0]], "relaxed_in": "r²SCAN", "before_relaxation": {"source": "a calculated one from the Alexandria database", "space_group": "I4/mmm", "cell": {"a": 8.665, "c": 5.001}, "sites": [["Ca", "2a", 0, 0, 0], ["Co", "8f", 0.25, 0.25, 0.25], ["Zn", "8i", 0.336, 0, 0], ["Zn", "8j", 0.2719, 0.5, 0]]}}, "notes_on_the_results": {"notes": ["The formation energy is relative to fcc Ca, ferromagnetic fcc Co (lower in r²SCAN than its usual form) and hcp Zn.", "The relaxed crystal is itself among the listed phases, one from Alexandria."]}, "run_times": {"relaxation_and_ground_state": ["The learned potential PET-OMat, first guess at the structure, which DFT may not use (13 atoms): 9 s on 4 vCPUs (AMD EPYC).", "r²SCAN single point, 3 runs (13 atoms): from 11 s (45 k-points, spin-polarised) to 25 s (256 k-points, spin-polarised, light settings) on 4 vCPUs (AMD EPYC), summing to 50 s.", "r²SCAN single point, 13 runs (spin-polarised): from 14 s (13 atoms, 256 k-points, light settings) to 67 s (26 atoms, 320 k-points) on 16 vCPUs (AMD EPYC), summing to 6.1 min.", "r²SCAN relaxation, 4 runs (spin-polarised): from 15 s (13 atoms, 256 k-points, 5 steps) to 53 s (26 atoms, 108 k-points, 5 steps) on 16 vCPUs (AMD EPYC), summing to 2.3 min.", "r²SCAN single point with band energies (13 atoms, 640 k-points, bands at 140 k-points, spin-polarised): 34 s on 16 vCPUs (AMD EPYC).", "Together these used 2.4 vCPU-hours."]}}